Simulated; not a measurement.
{"formula": "SbNS", "space_group": "P2_1/c", "property": "band gap", "method": {"name": "HSE06, without phonons or spin–orbit coupling, but for the values that name the coupling", "program": "dft", "known_error": "In our tests on 150 semiconductors to which it gave 1 to 4 eV, HSE06 missed the measured gap by 0.3 eV on average, and was up to about 1 eV too narrow in ionic ones."}, "notes": ["The change that spin–orbit coupling makes to the gap is from HSE06 made self-consistent with it.", "In our tests on 16 gaps under 4 eV, HSE06 with the coupling was 0.2 eV narrower than measured on average, and it can be 1 eV narrower in an ionic crystal.", "Coordinates of k are in the reciprocal axes of the conventional cell."], "caution": "The crystal's structure or ground state is in some doubt; see the notes after the results.", "values": {"band_gap_eV": 1.94, "gap_type": "indirect", "valence_top_at": "zone-boundary point k = (0.5, 0.5, −0.5)", "conduction_bottom_at": "Γ", "least_direct_gap_eV": 2.34, "least_direct_gap_at": "zone-boundary point k = (0.5, 0, 0)", "band_gap_with_spin_orbit_eV": 1.82, "least_direct_gap_with_spin_orbit_eV": 2.29}, "structure": {"cell": {"a": 11.352, "b": 5.011, "c": 8.609, "beta": 131.83}, "sites": [["Sb", "4e", 0.0964, 0.1656, 0.1858], ["N", "4e", 0.4972, 0.1066, -0.016], ["S", "4e", 0.1563, 0.6841, 0.9346]], "relaxed_in": "r²SCAN+rVV10", "starting_structure": "a calculated one from the Alexandria database"}, "ground_state": {"method": "r²SCAN+rVV10", "program": "dft", "energy_above_hull_meV_per_atom": 90, "band_gap_eV": 1.49, "band_gap_with_spin_orbit_eV": 1.39, "magnetic_order": "none"}, "notes_on_the_results": {"notes": ["The remaining notes are on the crystal's structure and ground state.", "The crystal's relaxation moved far from the starting structure."]}, "run_times": {"this_property": ["HSE06 single point with band energies, 2 runs (12 atoms): 12 s (12 k-points, bands at 2 k-points) and 19 s (48 k-points, bands at 4 k-points) on 16 vCPUs (AMD EPYC).", "HSE06+SOC single point with band energies (12 atoms, 12 k-points, bands at 2 k-points): 61 s on 16 vCPUs (AMD EPYC).", "Together these used 25 vCPU-minutes."]}}